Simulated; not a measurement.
{"defect": "C in place of Hf", "place": "1.1 Å into the amorphous HfO₂ from interface 2, amorphous InGa₃Zn₂O₈ over amorphous HfO₂", "stack": "amorphous HfO₂ on amorphous InGa₃Zn₂O₈", "series": ["an impurity on one Hf site of amorphous HfO₂ (at atom Hf169) in a stack of amorphous HfO₂ on amorphous InGa₃Zn₂O₈, by its element"], "model": "The clean cell has 260 atoms and is 11.0 × 11.0 Å in the plane. It repeats 14 Å of amorphous InGa₃Zn₂O₈ and 12 Å of amorphous HfO₂, with no vacuum. The periodic stack has 14 Å of amorphous InGa₃Zn₂O₈ and 12 Å of amorphous HfO₂, with two abrupt interfaces and no hydrogen. Both glasses were melted and quenched together, with walls to keep their cations from mixing, on the learned potential NEP89, and then annealed on the learned potential PET-MAD, while a restraint kept the layers from polarising along the normal. This one was chosen from 8 that r²SCAN relaxed, by their energies, gaps, built-in fields and odd coordinations. It was quenched as InGaZnO₄, and Ga then replaced half of the In, evenly in depth and on the sites with fewer neighbours. r²SCAN aged it by keeping whichever of 601 local disturbances lowered it, and relaxed its atoms and its period at a fixed area. The glass rearranged on that replacement, with atoms moving by up to 2.3 Å, so a site may have other neighbours than in the InGaZnO₄ stack. It is one model of many possible local structures.", "method": "Plane-wave PAW DFT in our DFT code, with waves that fade out about a cutoff of 510 eV and end at 561, the one k-point (¼, ¼, ¼) and 0.01 eV of Gaussian smearing. The meta-GGA r²SCAN and the screened hybrid HSE06 each relaxed all the atoms, at a fixed lattice. The learned potential PET-MAD, which knows no charge, relaxed 48 starts near this site and proposed 19 forms. Rough neutral single points, and then the relaxed states' orbitals, suggested which charges could be stable with the Fermi level between about -0.2 and 4.5 eV on HSE06's scale below. No charge past ±4 was tried, nor past ±2 in a cell that differs from the clean one only by an O atom or an added H. r²SCAN relaxed the likeliest forms, and some that were built by rule, with the charge +2, +1 or 0. In each charge that it held, it also relaxed any new form among the lowest two that another learned potential found from those forms and 32 or more distortions. That search had two rounds, whose starts and forms are counted together, repeats included. The second had more and other distortions, and handed up to twice as many forms to r²SCAN. HSE06 relaxed the lowest of them and further starts, with the charge +2, +1 or 0. Each charge's lowest state was then solved again, in every functional, with a free spin and a search for lower electronic states. A charge counts only if it stays at the defect. Its periodic images are removed by this study's own solution of Komsa and Pasquarello's model, with a Gaussian charge and a fitted dipole between layers of calculated permittivity, lined up at the far atoms. As a check, HSE06 relaxed each state again in a cell of twice the area, without that search. A layer's band edges are calculated apart, in the same functional on a k-mesh, and lined up by the potential at its inner atoms. They are the bulk material's, and lack a thin layer's confinement, though a monolayer's are those of the lone sheet. A crystal's have r²SCAN's shift from spin–orbit coupling, which nothing else has, and a glass's lie in the tails of its bands. No energy has vibrations or temperature.", "known_errors": "Against 10 measured levels of dangling bonds at Si and SiC under SiO₂, HSE06 was 0.58 eV off on average (28% of the gap). That failed our check, as it did no better between like cases than predicting no change. On Si its +1/0 levels were on average 0.31 eV too low (28%), and its 0/−1 levels 0.13 eV too high (12%). On SiC those of a C adatom over a second-layer C, which may not be the measured centre, were 2.01 eV too high (62%). Against 46 measured levels of main-group defects in bulk crystals, placed in the middle of such stacks' channels, HSE06 gave a value for 43, and was 0.13 eV off on average (7% of the gap). That missed our marks, but beat predicting no change between like cases. Against 24 measured levels of transition metals placed likewise, HSE06 was 0.18 eV off on average (13% of the gap). That passed our check. Against 9 measured levels in insulators, which are less surely assigned, HSE06 gave a value for 7, and was 0.54 eV off on average (8% of the insulator's calculated gap), mostly too low. That missed our marks, but beat predicting no change between like cases. Against 36 measured valence offsets at insulators, HSE06 was 0.73 eV off on average (36% of their size), mostly too low. That missed our marks, but beat predicting no change between like cases. HSE06's isotropic hyperfine couplings were a median of 22% from 9 measured ones. That missed our marks, but beat predicting no change between like cases. A 4×4 k-mesh moved r²SCAN's formation energies of seven defects by up to 0.03 eV (about 1%) in a stack on Si that is 12 Å wide, and a Si vacancy's by 0.18 eV (about 5%) in one of 11 Å. The search for forms had one round unless the method says two, and it can miss a lower one, above all in a glass. After one round, a harder search put some charge over 0.1 eV lower in r²SCAN in 18 of 70 random defects, by 0.55 eV on average (19% of those formation energies) and up to 1.3. After two, a third round did so in 8 of 50 others, by 0.47 eV on average (23% of those formation energies) and up to 1.0. A state with fewer than two unpaired electrons had our DFT code's light search for lower electronic states, and its standard one lowered none of 180 such states. In 139 defects, VASP's r²SCAN levels on the same structures differed by 0.02 eV on average (0.8% of the first layer's HSE06 gap).", "notes": ["In HSE06 these atoms have left their sites in the clean stack, by up to 1.7 Å: in charge 0, O186. The energies and levels of such a charge include that rearrangement.", "In HSE06's charge +2, +1 and 0 the stack has rebonded well beyond the defect, and an atom over 5 Å away has moved by over 1 Å. Its energy and levels include that rearrangement.", "In HSE06's charge +2 the stack's own anions have bonded to each other (O186–O230), which takes two holes. A level that makes such a bond may be the stack's own, and the search reaches it beside only some defects.", "In HSE06's charge 0 the atoms that have moved or rebonded reach nearly or right across the cell, so that form may need its own periodic images. ", "The defect may have further levels in its own layer's wider gap, since a charge whose orbital lies in the bands of amorphous InGa₃Zn₂O₈ can't be kept on it here.", "A level within about 1 eV of an edge of amorphous HfO₂ may be that of a carrier which the glass traps by itself, beside the defect.", "In HSE06 the valence band of amorphous HfO₂ reaches into the gap of amorphous InGa₃Zn₂O₈, to 0.07 eV, so a level or a Fermi level under that lies in that band.", "At a level outside the gap of amorphous InGa₃Zn₂O₈, one of the two charges would in time give its carrier to those bands. It stays at the defect here, since this thin cell's gap is wider or its own atoms hold it.", "In the cell of twice the area, the stack rearranged far from the defect in charge +2 and +1, so that gives no check."], "conventions": "Edges, levels and orbitals count from each functional's own valence edge of amorphous InGa₃Zn₂O₈, where that layer comes nearest to the defect. A formation energy has the Fermi level there, and exchanges atoms with graphite and hcp Hf. A solid element has its r²SCAN structure, a dense k-mesh, and no spin unless it's Cr, Mn, Fe, Co or Ni. A hybrid's energy for a metal is a doubtful zero, as the program often warned there of an unstable state, and its search lowered Co and Ni by 0.1 to 0.3 eV an atom. Atoms keep their numbers in the clean stack. The near atoms' places count from the defect's centre, with z across the layers. Each is at its periodic image nearest that, so a bond may cross the cell's edge. An IAO charge is an atom's charge in our DFT code's intrinsic atomic orbitals. A distortion includes any shift of whole layers against each other, which so small a cell can exaggerate.", "the_site_in_the_clean_stack_in_HSE06": {"atoms": [{"atom": "Hf169", "bonds_angstrom": ["O 1.991", "O 2.019", "O 2.087", "O 2.107", "O 2.166", "O 2.169"], "iao_charge": 1.53}]}, "band_edges_eV": {"HSE06": {"amorphous InGa₃Zn₂O₈": {"valence": 0.0, "conduction": 2.86}, "amorphous HfO₂": {"valence": 0.07, "conduction": 5.63}}, "HISS": {"amorphous InGa₃Zn₂O₈": {"valence": 0.0, "conduction": 3.81}, "amorphous HfO₂": {"valence": 0.14, "conduction": 6.49}}, "TASK": {"amorphous InGa₃Zn₂O₈": {"valence": 0.0, "conduction": 2.71}, "amorphous HfO₂": {"valence": -0.08, "conduction": 5.24}}, "r²SCAN": {"amorphous InGa₃Zn₂O₈": {"valence": 0.0, "conduction": 1.71}, "amorphous HfO₂": {"valence": -0.07, "conduction": 4.38}}}, "lowest held charges as the Fermi level rises through the gap of amorphous InGa₃Zn₂O₈": {"HSE06": ["+2", "0"], "HISS": ["+2", "0"], "TASK": ["0"], "r²SCAN": ["0"]}, "charge_transition_levels": [{"charges": "+2/+1", "eV": {"HSE06": 1.81, "HISS": 2.43, "TASK": 0.56, "r²SCAN": 0.67}, "against amorphous InGa₃Zn₂O₈": {"in the gap": ["HSE06", "HISS", "TASK", "r²SCAN"]}, "in_HSE06": {"both_charges_can_be_the_lowest": false, "note": "The two charges differ in their bonds, so the distortion and any relaxation energy include that rebonding, which may have a barrier.", "from the edges of amorphous InGa₃Zn₂O₈, eV": {"over_valence": 1.81, "under_conduction": 1.05}, "from the edges of amorphous HfO₂, eV": {"over_valence": 1.74, "under_conduction": 3.82}}}, {"charges": "+2/0", "eV": {"HSE06": 0.86, "HISS": 1.34, "TASK": -0.22, "r²SCAN": -0.12}, "against amorphous InGa₃Zn₂O₈": {"in the gap": ["HSE06", "HISS"], "under the valence edge": ["TASK", "r²SCAN"]}, "in_HSE06": {"both_charges_can_be_the_lowest": true, "note": "The two charges differ in their bonds, so the distortion and any relaxation energy include that rebonding, which may have a barrier.", "from the edges of amorphous InGa₃Zn₂O₈, eV": {"over_valence": 0.86, "under_conduction": 2.0}, "from the edges of amorphous HfO₂, eV": {"over_valence": 0.79, "under_conduction": 4.76}}}, {"charges": "+1/0", "eV": {"HSE06": -0.08, "HISS": 0.26, "TASK": -0.99, "r²SCAN": -0.9}, "against amorphous InGa₃Zn₂O₈": {"under the valence edge": ["HSE06", "TASK", "r²SCAN"], "in the gap": ["HISS"]}, "in_HSE06": {"both_charges_can_be_the_lowest": false, "note": "The two charges differ in their bonds, so the distortion and any relaxation energy include that rebonding, which may have a barrier.", "from the edges of amorphous InGa₃Zn₂O₈, eV": {"over_valence": -0.08, "under_conduction": 2.95}, "from the edges of amorphous HfO₂, eV": {"over_valence": -0.16, "under_conduction": 5.71}}}], "U = E(q+1) + E(q−1) − 2E(q), in eV, by q": {"+1": {"HSE06": -1.9, "HISS": -2.17, "TASK": -1.55, "r²SCAN": -1.57}}, "charge_states": [{"charge": "+2", "formation_energy_eV": {"HSE06": 4.99, "HISS": 4.51, "r²SCAN": 7.33}, "in_HSE06": {"net_spin_moment_mu_B": 0, "atoms": [{"atom": "C261", "bonds_angstrom": {"O244": 1.258, "O86": 1.279, "O62": 1.31}, "bond_angles_degrees": [118.5, 119.5, 121.9], "iao_charge": 0.77}, {"atom": "Ga6", "bonds_angstrom": {"O118": 1.862, "O234": 1.877, "O203": 1.928, "O75": 1.958, "O240": 2.171}, "iao_charge": 1.1, "iao_charge_in_the_clean_stack": 1.07}, {"atom": "O93", "bonds_angstrom": {"In24": 2.131, "In37": 2.164, "In32": 2.171}, "bond_angles_degrees": [100.8, 101.0, 133.0], "iao_charge": -0.85, "iao_charge_in_the_clean_stack": -0.83}, {"atom": "Ga35", "bonds_angstrom": {"O234": 1.874, "O238": 1.897, "O103": 1.904, "O186": 2.017, "O134": 2.052}, "iao_charge": 1.03, "iao_charge_in_the_clean_stack": 1.01}, {"atom": "O62", "bonds_angstrom": {"C261": 1.31, "Ga31": 2.006, "In38": 2.464}, "bond_angles_degrees": [112.2, 115.0, 125.2], "iao_charge": -0.54, "iao_charge_in_the_clean_stack": -0.78}, {"atom": "In38", "bonds_angstrom": {"O98": 2.116, "O134": 2.138, "O203": 2.156, "O133": 2.189, "O228": 2.202, "O62": 2.464}, "iao_charge": 1.2, "iao_charge_in_the_clean_stack": 1.2}, {"atom": "O123", "bonds_angstrom": {"Ga16": 1.814, "Ga22": 1.855, "Ga40": 2.066}, "bond_angles_degrees": [98.0, 118.4, 120.6], "iao_charge": -0.78, "iao_charge_in_the_clean_stack": -0.78}, {"atom": "Zn44", "bonds_angstrom": {"O110": 1.941, "O231": 1.95, "O186": 1.986, "O134": 2.059}, "bond_angles_degrees": [79.0, 92.3, 106.6, 108.2, 138.5, 142.2], "iao_charge": 1.53, "iao_charge_in_the_clean_stack": 1.52}], "new_bonds_angstrom": {"Ga35–O186": 2.02, "O62–C261": 1.31, "O67–Hf155": 2.12, "O86–C261": 1.28, "Hf152–O184": 2.2, "Hf175–O189": 2.65, "O186–O230": 1.44, "O244–C261": 1.26}, "broken_bonds_angstrom": {"Ga6–O93": 2.61, "Ga35–O62": 2.94, "In38–O123": 2.77, "Zn44–O230": 2.66, "Zn53–O67": 2.79, "O67–Hf145": 4.15, "Hf153–O184": 3.59}, "largest_move_of_a_host_atom_angstrom": {"within 5 Å": 1.27, "beyond": 1.29}, "included_correction_for_periodic_images_eV": 0.12, "near_atoms_angstrom": {"C261": [-0.58, 0.15, 0.23], "O244": [0.07, 1.01, -0.44], "O86": [-0.98, -0.95, -0.29], "O62": [-0.9, 0.41, 1.47], "O94": [1.77, -1.82, -0.25], "O208": [1.09, -0.49, -2.7], "Hf148": [0.21, -3.14, 0.07], "O98": [0.38, -2.44, 2.02], "Hf149": [-0.15, 3.19, -0.19], "Hf157": [-2.62, -0.87, -1.84], "O205": [-1.84, 0.8, -2.64], "O207": [-2.22, 2.52, 0.06], "O186": [2.19, 1.47, 2.09], "Ga31": [-2.49, 1.62, 1.61], "O189": [2.64, 1.36, -1.64], "Hf175": [0.42, 1.4, -3.08], "In38": [-0.59, -1.13, 3.37], "O238": [0.06, 3.24, 1.85], "Ga35": [0.68, 2.13, 3.25], "O134": [0.94, 0.23, 3.97], "Zn44": [2.8, -0.1, 3.14], "O133": [-2.38, -2.23, 2.73], "O203": [-2.21, 0.15, 3.99], "O110": [3.02, -2.01, 2.9], "O75": [-2.98, 2.61, 3.09], "O234": [-0.57, 2.42, 4.62], "O228": [0.04, -2.83, 4.62], "O103": [1.79, 3.41, 4.14], "Ga6": [-2.36, 1.89, 4.81], "O231": [4.7, 0.16, 3.47], "Ga40": [1.11, 0.12, 5.86], "O123": [-0.73, -0.8, 6.11], "In32": [-5.31, 1.99, 2.95], "Ga22": [-0.77, -2.63, 6.36], "O240": [-2.89, 3.96, 5.2], "O118": [-2.55, 1.49, 6.62], "O93": [-4.96, 1.9, 5.09], "In24": [4.81, 0.25, 5.63], "Ga16": [-1.4, 0.33, 7.37], "In37": [-5.0, 4.0, 5.61]}}, "higher_forms_without_the_electronic_search": {"r²SCAN": [{"eV_higher": 0.44, "net_spin_moment_mu_B": 0, "new_bonds_angstrom": {"O86–C261": 1.31, "O94–C261": 1.29, "Hf166–O221": 2.45, "O186–O230": 1.49, "O244–C261": 1.28}, "broken_bonds_angstrom": {"In38–O123": 2.85, "Zn44–O230": 2.62, "Zn53–O94": 2.7, "O67–Hf145": 3.22}}]}}, {"charge": "+1", "formation_energy_eV": {"HSE06": 6.8, "HISS": 6.93, "r²SCAN": 8.0}, "in_HSE06": {"net_spin_moment_mu_B": 1, "atoms": [{"atom": "C261", "bonds_angstrom": {"O244": 1.262, "O86": 1.28, "O62": 1.303}, "bond_angles_degrees": [118.6, 120.0, 121.3], "iao_charge": 0.77}, {"atom": "O186", "bonds_angstrom": {"Ga35": 1.948, "Zn44": 1.971, "Hf155": 2.351}, "bond_angles_degrees": [99.0, 103.0, 133.2], "iao_charge": -0.69, "iao_charge_in_the_clean_stack": -0.92}, {"atom": "O230", "bonds_angstrom": {"Zn50": 1.982, "Hf155": 2.091, "In32": 2.187}, "bond_angles_degrees": [102.2, 105.9, 109.4], "iao_charge": -0.82, "iao_charge_in_the_clean_stack": -1.03}, {"atom": "Ga6", "bonds_angstrom": {"O234": 1.855, "O118": 1.867, "O203": 1.918, "O75": 1.947, "O240": 2.188}, "iao_charge": 1.1, "iao_charge_in_the_clean_stack": 1.07}, {"atom": "O93", "bonds_angstrom": {"In24": 2.114, "In32": 2.155, "In37": 2.161}, "bond_angles_degrees": [101.3, 101.5, 136.3], "iao_charge": -0.86, "iao_charge_in_the_clean_stack": -0.83}, {"atom": "Ga10", "bonds_angstrom": {"O222": 1.822, "O203": 1.851, "O133": 1.881, "O233": 1.893}, "bond_angles_degrees": [89.8, 92.5, 99.8, 109.5, 118.1, 138.5], "iao_charge": 1.11, "iao_charge_in_the_clean_stack": 1.09}, {"atom": "O107", "bonds_angstrom": {"Ga13": 2.069, "Hf152": 2.085, "Ga7": 2.164}, "bond_angles_degrees": [99.1, 126.5, 133.2], "iao_charge": -0.8, "iao_charge_in_the_clean_stack": -0.79}, {"atom": "Ga35", "bonds_angstrom": {"O234": 1.907, "O103": 1.92, "O238": 1.921, "O186": 1.948, "O134": 2.072}, "iao_charge": 1.01, "iao_charge_in_the_clean_stack": 1.01}], "new_bonds_angstrom": {"Ga35–O186": 1.95, "O62–C261": 1.3, "O67–Hf155": 2.15, "O86–C261": 1.28, "Hf152–O184": 2.23, "Hf175–O189": 2.74, "O244–C261": 1.26}, "broken_bonds_angstrom": {"Ga6–O93": 2.78, "Ga10–O107": 2.34, "Ga35–O62": 2.94, "In38–O123": 2.81, "Zn53–O67": 2.66, "O67–Hf145": 4.08, "Hf153–O184": 3.52}, "largest_move_of_a_host_atom_angstrom": {"within 5 Å": 1.21, "beyond": 1.25}, "hirshfeld_spins": {"O186": 0.57, "O230": 0.36}, "hyperfine_couplings_MHz": [{"atom": "O186", "isotope": "O-17", "isotropic": -59.6, "principal_values": [-254.4, 37.2, 38.3]}, {"atom": "O230", "isotope": "O-17", "isotropic": -99.9, "principal_values": [-229.2, -35.7, -34.8]}, {"atom": "In32", "isotope": "In-115", "isotropic": -24.8, "principal_values": [-34.3, -33.3, -7.0]}, {"atom": "O70", "isotope": "O-17", "isotropic": -9.1, "principal_values": [-17.6, -4.9, -4.9]}], "localised_orbitals": [{"eV": 2.84, "spin": "down", "filling": 0.0, "share_on_the_near_atoms": 0.51, "largest_shares": {"O186": 0.48, "O230": 0.3}}], "included_correction_for_periodic_images_eV": -0.03, "near_atoms_angstrom": {"C261": [-0.61, 0.17, 0.17], "O244": [-0.01, 1.03, -0.52], "O86": [-0.98, -0.95, -0.33], "O62": [-0.92, 0.43, 1.41], "O94": [1.75, -1.84, -0.27], "O186": [1.83, 1.31, 1.75], "O208": [1.08, -0.5, -2.7], "Hf148": [0.2, -3.17, 0.08], "O98": [0.41, -2.47, 2.01], "Hf149": [-0.14, 3.2, -0.17], "O189": [2.64, 1.28, -1.54], "Hf157": [-2.64, -0.89, -1.83], "O205": [-1.85, 0.79, -2.66], "Hf175": [0.34, 1.37, -3.03], "O207": [-2.23, 2.57, 0.06], "Ga31": [-2.51, 1.65, 1.6], "In38": [-0.51, -1.11, 3.33], "O238": [0.02, 3.33, 1.85], "Ga35": [0.74, 2.12, 3.15], "Zn44": [2.86, 0.04, 2.85], "Hf155": [3.45, 2.17, 0.27], "O134": [1.02, 0.23, 3.97], "O133": [-2.33, -2.21, 2.72], "O233": [-3.82, 0.38, 1.96], "Ga7": [-3.21, -2.8, 1.22], "O203": [-2.12, 0.17, 3.97], "O230": [3.58, 2.29, 2.36], "Ga10": [-3.51, -0.88, 3.34], "O75": [-2.98, 2.62, 3.1], "O234": [-0.51, 2.42, 4.55], "Hf152": [-5.19, -0.37, 0.46], "O103": [1.81, 3.39, 4.1], "Ga6": [-2.28, 1.91, 4.77], "O107": [-5.05, -1.87, 1.89], "Zn50": [3.27, 4.2, 2.81], "Ga13": [4.82, -2.05, 3.61], "In32": [-5.35, 2.0, 2.98], "O222": [-4.46, -1.85, 4.55], "O240": [-2.86, 3.97, 5.2], "O118": [-2.54, 1.5, 6.58], "In24": [4.77, 0.25, 5.64], "O93": [-5.04, 1.92, 5.11], "In37": [-4.98, 4.02, 5.61]}}, "higher_forms_without_the_electronic_search": {"r²SCAN": [{"eV_higher": 0.55, "net_spin_moment_mu_B": 1, "new_bonds_angstrom": {"Ga35–O186": 2.16, "O86–C261": 1.31, "O94–C261": 1.29, "Hf166–O221": 2.49, "O244–C261": 1.28}, "broken_bonds_angstrom": {"Ga6–O93": 2.59, "In38–O123": 2.88, "Zn53–O94": 2.88, "O67–Hf145": 3.19}}]}}, {"charge": "0", "formation_energy_eV": {"HSE06": 6.71, "HISS": 7.19, "r²SCAN": 7.09}, "in_HSE06": {"net_spin_moment_mu_B": 0, "atoms": [{"atom": "C261", "bonds_angstrom": {"O186": 1.237, "O244": 1.301, "O86": 1.302}, "bond_angles_degrees": [118.3, 119.4, 122.3], "iao_charge": 0.73}, {"atom": "Ga6", "bonds_angstrom": {"O203": 1.853, "O234": 1.874, "O118": 1.951, "O240": 1.987, "O75": 2.066}, "iao_charge": 1.08, "iao_charge_in_the_clean_stack": 1.07}, {"atom": "O93", "bonds_angstrom": {"Ga1": 2.005, "In24": 2.117, "In37": 2.183, "In32": 2.308}, "bond_angles_degrees": [96.5, 99.6, 99.9, 101.0, 115.5, 144.8], "iao_charge": -0.81, "iao_charge_in_the_clean_stack": -0.83}, {"atom": "Ga7", "bonds_angstrom": {"O133": 1.817, "O74": 1.837, "O224": 1.86, "O225": 1.946}, "bond_angles_degrees": [89.2, 89.7, 99.3, 114.5, 120.9, 134.9], "iao_charge": 1.1, "iao_charge_in_the_clean_stack": 1.06}, {"atom": "O107", "bonds_angstrom": {"Hf152": 2.037, "Zn53": 2.058, "Ga13": 2.174, "Hf145": 2.676}, "bond_angles_degrees": [80.3, 84.9, 85.9, 103.0, 130.1, 143.6], "iao_charge": -0.92, "iao_charge_in_the_clean_stack": -0.79}, {"atom": "Ga10", "bonds_angstrom": {"O203": 1.822, "O222": 1.833, "O233": 1.866, "O133": 1.9}, "bond_angles_degrees": [91.8, 94.7, 100.9, 104.9, 129.6, 140.5], "iao_charge": 1.13, "iao_charge_in_the_clean_stack": 1.09}, {"atom": "In38", "bonds_angstrom": {"O98": 2.04, "O133": 2.14, "O62": 2.173, "O134": 2.203, "O228": 2.327, "O186": 2.387}, "iao_charge": 1.22, "iao_charge_in_the_clean_stack": 1.2}, {"atom": "O123", "bonds_angstrom": {"Ga16": 1.833, "Ga22": 1.851, "Ga40": 2.093}, "bond_angles_degrees": [99.3, 102.1, 114.7], "iao_charge": -0.78, "iao_charge_in_the_clean_stack": -0.78}], "new_bonds_angstrom": {"Ga1–O93": 2.0, "In38–O186": 2.39, "In39–O204": 2.24, "Zn43–O245": 2.14, "Zn52–O124": 2.02, "Zn53–O107": 2.06, "O67–Hf155": 2.13, "O86–C261": 1.3, "O107–Hf145": 2.68, "Hf152–O184": 2.28, "Hf175–O189": 2.62, "O186–C261": 1.24, "O244–C261": 1.3}, "broken_bonds_angstrom": {"Ga6–O93": 3.49, "Ga7–O107": 2.91, "Ga10–O107": 3.11, "In38–O123": 3.08, "In38–O203": 4.19, "In39–O61": 3.38, "In39–O125": 2.65, "Zn43–O133": 3.44, "Zn43–O181": 3.04, "Zn44–O186": 2.99, "Zn53–O67": 2.65, "O67–Hf145": 4.08, "Hf153–O184": 3.51, "Hf155–O186": 3.78}, "largest_move_of_a_host_atom_angstrom": {"within 5 Å": 1.75, "beyond": 1.43}, "included_correction_for_periodic_images_eV": -0.04, "near_atoms_angstrom": {"C261": [0.0, 0.0, 0.0], "O186": [0.62, -0.04, 1.07], "O244": [0.11, 1.04, -0.77], "O86": [-0.77, -0.97, -0.39], "O94": [2.07, -2.08, -0.27], "O208": [1.17, -0.59, -2.68], "O62": [-1.26, 0.79, 2.71], "Hf149": [-0.18, 3.11, -0.23], "In38": [-0.32, -1.16, 2.96], "O207": [-2.22, 2.31, 0.06], "Hf157": [-2.53, -0.89, -1.8], "Hf148": [0.43, -3.25, 0.0], "O205": [-1.8, 0.76, -2.69], "Hf175": [0.46, 1.33, -3.04], "O98": [0.43, -2.78, 1.96], "O189": [2.7, 1.29, -1.69], "Ga31": [-2.57, 1.62, 1.72], "O134": [1.06, 0.3, 3.86], "O133": [-2.31, -1.9, 2.72], "O74": [-1.57, -3.71, 0.35], "O224": [-3.63, -1.87, -0.19], "Ga7": [-2.88, -2.79, 1.24], "Zn53": [3.38, -2.34, 1.14], "O233": [-3.86, 0.25, 1.92], "Ga10": [-3.55, -0.69, 3.5], "Hf152": [-5.2, -0.37, 0.42], "O75": [-3.32, 2.7, 3.1], "O228": [0.19, -2.7, 4.63], "O234": [-0.75, 2.41, 4.82], "Ga40": [1.11, 0.21, 5.77], "O107": [5.35, -1.97, 1.6], "Ga6": [-2.59, 2.07, 4.93], "O225": [-4.12, -4.25, 0.92], "O123": [-0.85, -0.5, 5.92], "O203": [-3.65, 0.56, 4.82], "Ga13": [4.68, -2.04, 3.67], "Hf145": [-5.32, -3.45, -0.61], "O222": [-4.51, -2.06, 4.25], "In32": [5.48, 2.1, 2.91], "Ga22": [-0.59, -2.29, 6.32], "Ga1": [3.01, 2.76, 5.52], "O240": [-3.06, 3.98, 5.23], "Ga16": [-1.43, 0.52, 7.33], "O93": [4.94, 2.36, 5.14], "In24": [4.98, 0.3, 5.64], "O118": [-2.51, 1.9, 6.87], "In37": [-5.14, 4.3, 5.52]}}, "higher_forms_without_the_electronic_search": {"r²SCAN": [{"eV_higher": 0.86, "net_spin_moment_mu_B": 0, "new_bonds_angstrom": {"Ga7–O86": 2.02, "Ga36–O102": 2.26, "In39–O204": 2.34, "Zn53–O107": 2.08, "O62–C261": 1.34, "O67–Hf155": 2.09, "Hf152–O184": 2.23, "Hf175–O189": 2.44, "Hf178–O242": 2.59, "O186–C261": 1.24, "O244–C261": 1.29}, "broken_bonds_angstrom": {"Ga6–O93": 2.55, "Ga7–O107": 3.36, "Ga10–O107": 2.96, "Ga35–O62": 2.68, "In38–O123": 2.8, "In39–O125": 2.55, "Zn53–O67": 2.85, "O67–Hf145": 4.14, "Hf153–O184": 3.46, "Hf155–O186": 2.95}}, {"eV_higher": 1.05, "net_spin_moment_mu_B": 0, "new_bonds_angstrom": {"O94–C261": 1.3, "Hf166–O221": 2.54, "O186–C261": 1.28, "O244–C261": 1.29}, "broken_bonds_angstrom": {"In38–O123": 2.91, "Zn44–O186": 2.35}}, {"eV_higher": 1.22, "net_spin_moment_mu_B": 0, "new_bonds_angstrom": {"Ga7–O86": 2.03, "In39–O204": 2.4, "Zn53–O107": 2.05, "O67–Hf155": 2.12, "O120–Hf142": 2.75, "Hf152–O184": 2.35, "Hf175–O189": 2.43, "Hf178–O242": 2.63, "O186–C261": 1.25, "O189–C261": 1.32, "O244–C261": 1.29}, "broken_bonds_angstrom": {"Ga7–O107": 3.37, "Ga10–O107": 3.0, "In38–O123": 2.94, "Zn44–O186": 2.72, "Zn53–O67": 3.02, "O67–Hf145": 4.1, "Hf142–O189": 3.04, "Hf153–O184": 3.35}}, {"eV_higher": 1.54, "net_spin_moment_mu_B": 0, "new_bonds_angstrom": {"Ga35–O186": 1.88, "Zn56–O93": 2.25, "O62–C261": 1.31, "O67–Hf155": 2.28, "O86–C261": 1.28, "Hf152–O184": 2.25, "O244–C261": 1.27}, "broken_bonds_angstrom": {"Ga6–O93": 2.94, "Ga35–O62": 3.01, "In38–O123": 2.87, "Zn56–O83": 2.56, "O67–Hf145": 3.97, "Hf153–O184": 3.42}}, {"eV_higher": 1.63, "net_spin_moment_mu_B": 0, "new_bonds_angstrom": {"O186–C261": 1.27, "O189–C261": 1.31, "O244–C261": 1.28}, "broken_bonds_angstrom": {"In38–O123": 2.91, "Zn44–O186": 2.59, "O67–Hf145": 3.12}}, {"eV_higher": 2.17, "net_spin_moment_mu_B": 0, "new_bonds_angstrom": {"Ga35–O186": 1.99, "O86–C261": 1.3, "O94–C261": 1.28, "Hf166–O221": 2.53, "O244–C261": 1.28}, "broken_bonds_angstrom": {"Ga6–O93": 2.81, "In32–O192": 2.74, "In38–O123": 2.94, "Zn53–O94": 3.02, "O67–Hf145": 3.12}}, {"eV_higher": 3.03, "net_spin_moment_mu_B": 0, "new_bonds_angstrom": {"O94–C261": 1.53, "O98–C261": 1.41, "O186–C261": 1.38, "O244–C261": 1.38}, "broken_bonds_angstrom": {"In38–O123": 2.77, "Zn49–O98": 3.54, "O67–Hf145": 3.12, "O125–Hf155": 2.88, "Hf175–O244": 2.84}}]}}], "to_add_to_HSE06's_formation_energies_eV": {"with Hf from amorphous HfO₂ that is in equilibrium with the element O": -10.39}, "agreement_of_the_functionals": {"formation_energies_of_one_sign": "3 of 3"}, "run_times": ["r²SCAN relaxation in our DFT code (260 atoms): 227 s on 16 vCPUs (AMD EPYC).", "search of the defect's forms with the learned potential PET-MAD, 2 runs (260 atoms): 332 to 388 s each on 16 vCPUs (AMD EPYC, Intel Xeon).", "r²SCAN single point with a search for lower states in our DFT code (260 atoms): 201 s on 32 vCPUs (AMD EPYC).", "r²SCAN rough single points on the proposed forms in our DFT code, 6 runs (260 atoms): 94 to 304 s each on 16 vCPUs (AMD EPYC 9755, Intel Xeon 6975P-C).", "r²SCAN relaxation in our DFT code, 22 runs (260 atoms): 15 to 46 s each on one H100.", "relaxations with a learned potential, and not DFT, 6 runs (260 atoms): 10 to 33 s each on one shared H100.", "r²SCAN single point with a search for lower states in our DFT code, 6 runs (260 atoms): 18 to 22 s each on one H100.", "HSE06 relaxation in our DFT code (260 atoms): 405 s on 32 vCPUs (AMD EPYC).", "HSE06 single point with a search for lower states in our DFT code (260 atoms): 1,134 s on 32 vCPUs (AMD EPYC).", "HSE06 relaxation in our DFT code, 6 runs (260 to 520 atoms): 34 to 203 s each on one H100.", "HSE06 single point with a search for lower states in our DFT code, 4 runs (260 atoms): 65 to 70 s each on one H100.", "HISS single point with a search for lower states in our DFT code, 3 runs (260 atoms): 85 to 105 s each on one H100.", "HISS single point with a search for lower states in our DFT code (260 atoms): 1,857 s on 32 vCPUs (Intel Xeon).", "TASK single point with a search for lower states in our DFT code, 3 runs (260 atoms): 20 to 23 s each on one H100.", "TASK single point with a search for lower states in our DFT code (260 atoms): 219 s on 32 vCPUs (AMD EPYC).", "HSE06 relaxation in our DFT code (520 atoms): 54 s on one H200."]}